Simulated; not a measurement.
{"formula": "RuRhGa2", "space_group": "Fm-3m", "property": "plasma frequency and Fermi velocity", "method": {"name": "r²SCAN", "program": "The DFT code and BoltzTraP2 26.3.1", "known_error": "In our tests on 28 metals, its plasma frequencies missed the measured ones by 13% in the median and were mostly too high, most of all in the magnets Fe and FeSn, at 1.7 and 2.6 times the measured."}, "notes": ["BoltzTraP2 interpolated the bands from 145 irreducible k-points. The sums over the Fermi surface are at 300 K, without spin–orbit coupling. The plasma frequency is Drude's, unscreened. All electrons are taken to have one mean free path λ, which isn't calculated. Correlations that make electrons heavier are left out."], "values": {"plasma_frequency_eV": 6.31, "rms_fermi_velocity_1e5_m_per_s": 9.1, "resistivity_times_mean_free_path_1e-16_ohm_m2": 11.3}, "structure": {"cell": {"a": 5.991}, "sites": [["Ru", "4a", 0, 0, 0], ["Rh", "4b", 0.5, 0.5, 0.5], ["Ga", "8c", 0.25, 0.25, 0.25]], "relaxed_in": "r²SCAN", "starting_structure": "a calculated one from the Open Quantum Materials Database"}, "ground_state": {"method": "r²SCAN", "program": "dft", "energy_above_hull_meV_per_atom": 0, "magnetic_order": "none"}, "notes_on_the_results": {"notes": ["On their own k-mesh, these sums have 0.25 states per eV and atom at the Fermi level."]}, "run_times": {"this_property": ["r²SCAN single point with band energies, 3 runs (4 atoms, 9×9×9 k-mesh): from 6 s (bands at 56 k-points) to 10 s (bands at 320 k-points) on 4 vCPUs (AMD EPYC), summing to 22 s.", "BoltzTraP2, band interpolation and Boltzmann transport, 2 runs (4 atoms, 3 bands): 6 s (56 irreducible k-points) and 9 s (145 irreducible k-points) on 4 vCPUs (Intel Xeon).", "Together these used 2.5 vCPU-minutes."]}}